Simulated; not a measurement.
{"material": "amorphous SiO₂/largely crystalline HfO₂ with an oxide layer of 75% Ca and 25% Nb", "family": "dipole layers between amorphous silica and largely crystalline hafnia", "design": {"dopant": "Nb", "codopant": "Ca", "share": 75}, "added_cations_1e14_per_cm2": {"Ca": 5.44, "Nb": 1.81}, "method": "Learned potentials made this structure. NEP89 quenched the two films, and PET-MAD relaxed them, and then, with every mass set to 25 u, melted the middle of the stack at 5000 K, held it at 3200 K for 4.5 ps, cooled it to 1400 K in 9 ps and then to 100 K, and relaxed it. r²SCAN at 500 eV (PAW, Γ point, dipole correction) then relaxed it for up to 12 steps, towards 0.12 eV/Å. Atoms tagged 0 stayed where the potentials put them, and those tagged 2 moved as one body. The undoped stacks' and crystalline oxides' values were calculated beforehand in the DFT code, with the same PAW files. A threshold shift is the vacuum step of a blank, which is the same stack with a layer of HfO₂, less this stack's.", "check_against_measurements": "This method missed its check: for six elements, differences between mean shifts were 0.32 V off, where 0.25 was allowed and predicting no change gives 0.44. That supports a large change's direction, and not its size. The other quantities are unchecked. No measured shift was compared for Ca. No measured shift was compared for Nb.", "limits": "There is no silicon channel, gate metal or fixed charge, and the layer was put at the interface by hand. The potentials have no explicit long-range electrostatics. PET-MAD's energies favour large dipoles more than r²SCAN's do, so it probably exaggerates differences between layers. The slab's free faces can set its gap. The melt's height is fixed by an assumed volume for each oxide, which the added thickness mostly repeats.", "note": "This is one small glass. Its step scatters from glass to glass by 0.6 to 1.2 V, depending on the layer, so only the mean of many is a prediction. A state's shares are as the DFT code divides it among the atoms, and another division would give other shares.", "zero_of_the_shifts": "The blank only adds HfO₂ to HfO₂, which should shift nothing, yet its vacuum step lies 0.26 ± 0.05 V from that of the stack with no layer, for an unknown cause. So the zero of these shifts is unsure by about that much, and those from the blank were mostly more negative than the measured ones.", "threshold_shift_of_all_cells_V": {"mean": -0.777, "standard_error": 0.077, "cells": 128, "mean_from_the_stack_with_no_layer": -0.513}, "r2SCAN": {"vacuum_step_hafnia_less_silica_eV": -1.486, "slab_gap_eV": 3.73, "highest_filled_state_shares": {"O": 0.94, "Si": 0.05, "Hf": 0.0, "Ca": 0.01, "Nb": 0.0}, "lowest_empty_state_shares": {"O": 0.32, "Si": 0.02, "Hf": 0.01, "Ca": 0.02, "Nb": 0.63}, "threshold_shift_V": -0.41, "largest_force_left_eV_per_angstrom": 0.115, "dopants": {"Ca": {"effective_coordination_number": 4.62, "oxygen_bond_angstrom": 2.333, "share_of_its_oxygens_on_Si": 0.72, "share_of_its_oxygens_on_Hf": 0.28}, "Nb": {"effective_coordination_number": 4.04, "oxygen_bond_angstrom": 1.874, "share_of_its_oxygens_on_Si": 0.44, "share_of_its_oxygens_on_Hf": 0.33}}, "Si_O_Si_bridges": 40, "oxygens_on_one_Si": 16, "O_O_bonds": 0}, "structure_from_the_learned_potentials": {"cell_angstrom": [10.5, 10.5, 29.0], "elements": "O O O O Si Si O Si Si Si Si O O Si O O O O Si O O O Si O O O Si Si O Si Si Si Si O O O O Si O O O Si O Si O O O O Si O O O O O O Si Si O Si O O O O O Si O O O O Si O O Hf O O O O O O O O O O O O O O Hf O Hf O Hf O O Hf O O O O O Hf Hf O Hf O O O O O Hf O Hf Hf Hf O Hf O Hf O Hf O O O O O O Hf Hf Hf O Hf O O O Hf Hf Hf O O O O Hf Hf O Ca Ca O O O O Ca O O O O O Ca Ca Nb Ca Nb O O", "tags": "1110011010111111010010010010010001010111011110111000001101001110101001011121111211222112221122121211212122222221122212121212111222121121211211121111111111111111111", "positions_angstrom": [[9.975, 3.915, 12.543], [7.169, 1.018, 10.953], [1.543, 8.144, 14.542], [1.158, 9.436, 7.324], [10.282, 9.322, 8.13], [8.846, 8.096, 16.471], [1.467, 8.672, 11.674], [3.871, 9.848, 6.638], [0.976, 4.476, 12.744], [7.702, 5.45, 6.589], [3.902, 0.169, 9.567], [7.217, 6.303, 10.33], [1.555, 4.966, 11.289], [2.612, 9.33, 14.812], [7.683, 9.284, 16.518], [9.097, 7.951, 14.839], [6.388, 6.367, 6.39], [1.072, 6.968, 9.667], [8.786, 3.986, 8.982], [4.925, 8.612, 6.468], [10.224, 4.593, 9.4], [4.45, 1.598, 8.959], [5.206, 7.167, 7.151], [0.607, 0.602, 12.437], [5.641, 7.363, 8.716], [8.546, 9.056, 5.55], [7.983, 7.408, 11.197], [4.771, 2.083, 7.446], [7.656, 3.997, 5.855], [1.1, 5.353, 9.781], [1.164, 9.407, 5.712], [3.706, 4.853, 8.046], [9.131, 0.048, 5.953], [4.917, 4.936, 9.167], [3.899, 6.18, 7.11], [7.968, 3.426, 10.255], [9.299, 10.493, 7.582], [6.995, 2.654, 11.316], [2.7, 0.288, 10.674], [4.806, 6.501, 11.273], [9.624, 7.906, 7.669], [0.423, 8.096, 10.593], [0.718, 5.766, 13.729], [8.939, 3.324, 13.655], [5.088, 9.93, 10.426], [0.422, 7.996, 5.304], [7.513, 8.945, 10.907], [10.126, 8.299, 17.451], [5.608, 6.245, 9.916], [3.931, 3.467, 7.214], [6.352, 2.299, 7.314], [4.395, 0.877, 6.403], [0.125, 0.099, 5.246], [2.744, 9.601, 5.453], [9.608, 2.114, 14.462], [6.429, 10.116, 11.319], [9.46, 7.758, 6.034], [9.593, 7.408, 11.179], [7.792, 2.586, 6.66], [8.871, 6.288, 5.813], [8.147, 6.559, 16.564], [7.825, 2.546, 12.752], [2.809, 10.157, 13.356], [8.246, 1.367, 5.671], [1.864, 10.242, 11.987], [8.867, 2.793, 7.871], [6.226, 9.94, 12.914], [2.251, 5.004, 8.745], [7.91, 5.144, 8.195], [1.881, 6.556, 14.529], [3.472, 9.816, 8.226], [10.476, 9.393, 9.715], [1.905, 2.539, 18.347], [3.307, 6.419, 13.794], [1.491, 9.514, 23.751], [7.918, 7.829, 18.68], [8.47, 0.937, 18.197], [3.14, 5.978, 19.977], [5.479, 7.196, 17.859], [6.733, 6.015, 23.754], [1.961, 10.205, 15.985], [5.322, 1.835, 15.59], [1.805, 7.763, 21.934], [9.548, 9.518, 23.701], [9.545, 6.023, 23.709], [8.462, 2.555, 20.136], [3.172, 2.552, 20.033], [5.586, 0.766, 23.322], [4.335, 4.273, 21.741], [8.177, 6.019, 22.232], [5.66, 9.376, 19.673], [4.385, 7.694, 19.519], [4.335, 0.766, 21.736], [7.061, 4.268, 21.938], [7.124, 5.999, 18.438], [7.06, 0.767, 21.938], [2.792, 7.822, 18.066], [4.291, 6.026, 23.699], [5.769, 3.932, 17.77], [3.314, 4.325, 18.036], [5.589, 4.267, 23.326], [4.56, 0.677, 19.641], [7.059, 7.768, 21.94], [4.567, 4.222, 19.668], [1.808, 0.766, 21.934], [9.588, 0.767, 21.748], [9.547, 2.517, 23.703], [6.734, 9.518, 23.754], [1.806, 4.27, 21.928], [2.923, 9.515, 22.218], [4.292, 9.518, 23.691], [9.911, 0.849, 19.637], [1.891, 9.748, 18.093], [0.343, 0.765, 23.329], [9.587, 4.27, 21.749], [5.585, 7.767, 23.326], [0.501, 9.495, 19.623], [0.343, 4.266, 23.33], [0.404, 6.246, 19.424], [0.341, 7.764, 23.332], [3.182, 9.506, 20.013], [1.49, 6.012, 23.752], [8.505, 9.706, 20.122], [1.49, 2.519, 23.745], [2.029, 6.089, 16.098], [5.727, 2.512, 19.965], [7.169, 2.51, 18.557], [2.926, 6.017, 22.221], [8.175, 9.517, 22.23], [4.293, 2.518, 23.69], [9.81, 4.311, 19.589], [6.734, 2.517, 23.75], [8.294, 4.231, 18.211], [5.734, 5.846, 19.913], [8.178, 2.517, 22.228], [9.718, 7.875, 19.609], [2.924, 2.519, 22.216], [8.233, 4.567, 14.439], [0.47, 2.584, 19.914], [9.588, 7.764, 21.748], [5.959, 0.825, 18.072], [1.925, 5.867, 18.127], [7.261, 9.771, 18.476], [4.335, 7.766, 21.738], [4.092, 4.528, 12.6], [5.914, 10.25, 15.212], [3.221, 0.772, 18.174], [0.703, 4.202, 18.022], [0.684, 0.946, 17.996], [5.564, 3.217, 11.574], [4.366, 6.695, 15.996], [2.606, 2.626, 16.317], [7.681, 6.986, 12.717], [6.158, 6.94, 14.727], [2.069, 3.478, 13.327], [8.483, 5.946, 20.104], [4.786, 7.924, 12.956], [1.355, 1.73, 14.608], [4.425, 3.227, 16.296], [8.989, 0.507, 12.818], [7.868, 6.446, 14.51], [4.127, 8.858, 15.127], [4.614, 4.492, 15.065]]}, "structure_after_r2SCAN": {"cell_angstrom": [10.5, 10.5, 29.0], "elements": "O O O O Si Si O Si Si Si Si O O Si O O O O Si O O O Si O O O Si Si O Si Si Si Si O O O O Si O O O Si O Si O O O O Si O O O O O O Si Si O Si O O O O O Si O O O O Si O O Hf O O O O O O O O O O O O O O Hf O Hf O Hf O O Hf O O O O O Hf Hf O Hf O O O O O Hf O Hf Hf Hf O Hf O Hf O Hf O O O O O O Hf Hf Hf O Hf O O O Hf Hf Hf O O O O Hf Hf O Ca Ca O O O O Ca O O O O O Ca Ca Nb Ca Nb O O", "tags": "1110011010111111010010010010010001010111011110111000001101001110101001011121111211222112221122121211212122222221122212121212111222121121211211121111111111111111111", "positions_angstrom": [[9.969, 3.968, 12.556], [7.147, 1.064, 10.9], [1.508, 8.336, 14.444], [1.158, 9.436, 7.324], [10.282, 9.322, 8.13], [8.842, 8.376, 16.304], [1.473, 8.74, 11.645], [3.871, 9.848, 6.638], [0.947, 4.588, 12.732], [7.702, 5.45, 6.589], [3.866, 0.19, 9.561], [7.23, 6.29, 10.314], [1.518, 5.037, 11.268], [2.608, 9.493, 14.712], [7.655, 9.541, 16.381], [9.039, 8.204, 14.675], [6.388, 6.367, 6.39], [1.067, 7.01, 9.643], [8.786, 3.986, 8.982], [4.925, 8.612, 6.468], [10.224, 4.618, 9.368], [4.45, 1.598, 8.959], [5.206, 7.167, 7.151], [0.513, 0.647, 12.399], [5.641, 7.363, 8.716], [8.546, 9.056, 5.55], [7.972, 7.45, 11.131], [4.771, 2.083, 7.446], [7.656, 3.997, 5.855], [1.086, 5.394, 9.751], [1.164, 9.407, 5.712], [3.706, 4.853, 8.046], [9.131, 0.048, 5.953], [4.928, 4.929, 9.153], [3.899, 6.18, 7.11], [8.002, 3.449, 10.276], [9.299, 10.493, 7.582], [7.008, 2.68, 11.316], [2.624, 0.376, 10.611], [4.816, 6.499, 11.25], [9.624, 7.906, 7.669], [0.425, 8.138, 10.581], [0.675, 5.917, 13.668], [8.918, 3.39, 13.656], [5.015, 9.964, 10.487], [0.422, 7.996, 5.304], [7.448, 8.953, 10.778], [10.092, 8.598, 17.315], [5.623, 6.233, 9.899], [3.931, 3.467, 7.214], [6.352, 2.299, 7.314], [4.395, 0.877, 6.403], [0.125, 0.099, 5.246], [2.744, 9.601, 5.453], [9.57, 2.21, 14.522], [6.436, 10.157, 11.26], [9.46, 7.758, 6.034], [9.584, 7.458, 11.156], [7.792, 2.586, 6.66], [8.871, 6.288, 5.813], [8.185, 6.826, 16.46], [7.831, 2.556, 12.759], [2.779, 10.343, 13.278], [8.246, 1.367, 5.671], [1.799, 10.337, 11.93], [8.867, 2.793, 7.871], [6.313, 9.987, 12.869], [2.251, 5.004, 8.745], [7.91, 5.144, 8.195], [1.844, 6.744, 14.43], [3.472, 9.816, 8.226], [10.47, 9.428, 9.707], [1.909, 2.828, 18.245], [3.263, 6.579, 13.694], [1.513, 9.823, 23.627], [7.902, 8.124, 18.581], [8.497, 1.227, 18.057], [3.156, 6.269, 19.86], [5.479, 7.471, 17.735], [6.756, 6.325, 23.63], [2.017, 10.391, 15.904], [5.281, 2.039, 15.421], [1.828, 8.073, 21.81], [9.571, 9.828, 23.577], [9.567, 6.332, 23.584], [8.48, 2.851, 20.004], [3.197, 2.864, 19.912], [5.608, 1.075, 23.198], [4.358, 4.582, 21.617], [8.2, 6.328, 22.108], [5.671, 9.672, 19.524], [4.404, 7.987, 19.393], [4.358, 1.075, 21.612], [7.084, 4.577, 21.814], [7.142, 6.298, 18.334], [7.083, 1.076, 21.814], [2.809, 8.1, 17.952], [4.314, 6.335, 23.575], [5.767, 4.186, 17.624], [3.33, 4.624, 17.904], [5.612, 4.577, 23.202], [4.596, 0.986, 19.519], [7.082, 8.077, 21.816], [4.582, 4.516, 19.542], [1.831, 1.075, 21.81], [9.61, 1.077, 21.624], [9.57, 2.826, 23.579], [6.757, 9.827, 23.63], [1.828, 4.579, 21.804], [2.946, 9.824, 22.094], [4.315, 9.828, 23.567], [9.926, 1.132, 19.511], [1.936, 10.032, 18.019], [0.365, 1.075, 23.205], [9.609, 4.579, 21.625], [5.608, 8.076, 23.202], [0.511, 9.772, 19.509], [0.366, 4.576, 23.205], [0.403, 6.544, 19.31], [0.363, 8.074, 23.208], [3.198, 9.809, 19.887], [1.512, 6.322, 23.628], [8.512, 10.01, 19.99], [1.513, 2.829, 23.621], [1.994, 6.32, 16.007], [5.763, 2.818, 19.842], [7.196, 2.805, 18.421], [2.948, 6.327, 22.096], [8.198, 9.827, 22.106], [4.315, 2.828, 23.566], [9.819, 4.602, 19.473], [6.757, 2.826, 23.626], [8.306, 4.532, 18.09], [5.752, 6.138, 19.795], [8.2, 2.826, 22.104], [9.715, 8.169, 19.482], [2.947, 2.828, 22.092], [8.226, 4.678, 14.396], [0.482, 2.867, 19.801], [9.61, 8.074, 21.624], [5.977, 1.129, 17.946], [1.925, 6.154, 18.034], [7.278, 10.068, 18.337], [4.357, 8.075, 21.614], [4.08, 4.603, 12.552], [5.854, 10.448, 15.085], [3.257, 1.077, 18.065], [0.712, 4.49, 17.929], [0.72, 1.22, 17.89], [5.593, 3.284, 11.575], [4.335, 6.859, 15.92], [2.589, 2.871, 16.228], [7.629, 7.091, 12.66], [6.153, 6.985, 14.68], [2.053, 3.616, 13.331], [8.496, 6.244, 19.983], [4.837, 7.984, 12.873], [1.345, 1.872, 14.584], [4.422, 3.425, 16.191], [8.938, 0.488, 12.998], [7.873, 6.574, 14.444], [4.119, 8.99, 14.997], [4.573, 4.676, 14.947]]}, "run_times": ["melt and quench of 2 cells with the learned potential PET-MAD, 64 runs (163 atoms): 3,437 to 7,328 s each on 4 vCPUs (AMD EPYC).", "r²SCAN relaxation, 128 runs (163 atoms): 124 to 927 s each on 16 vCPUs (AMD EPYC, Intel Xeon).", "HSE06 single point, 4 runs (163 atoms): 582 to 1,084 s each on 16 vCPUs (AMD EPYC, Intel Xeon)."]}